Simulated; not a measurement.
{"formula": "AgCrZrS4", "space_group": "Imma", "property": "magnetocrystalline anisotropy and orbital moments", "method": {"name": "r²SCAN with spin–orbit coupling, in the projected form, by second variation, without the spins' canting", "program": "dft", "known_error": "On insulators with first-row d³ or high-spin d⁵ ions in our tests, it missed the measured anisotropy by up to 0.35 meV per magnetic atom. On eight of those in the DFT code, second variation missed by up to 0.13 meV, which was half of that crystal's measured value, and gave the wrong sign for one with a tiny anisotropy. r²SCAN has no unique form for spins that can tilt. On 60 random magnets with small cells, in the DFT code but with older PAW data and coarser k-meshes, the spin–orbit part in its multicollinear form, which we trust less, differed from the projected form's by a median of 21%, and had the other sign for 6."}, "notes": ["The anisotropy is for 0 K, and includes the dipolar energy. We haven't tested the orbital moments against measurements.", "An element's sites are numbered as they come in the structure.", "The remaining notes are on the crystal's structure and ground state.", "r²SCAN can choose the wrong magnetic order, or give one to a crystal that really has none."], "caution": "Some of these results are doubtful; see the notes after them.", "values": {"anisotropy_constant_MJ_per_m3": 0.024, "anisotropy_energy_meV_per_magnetic_atom": 0.021, "easy_axis": "a", "hard_axis": "b", "direction_is_clear_of_the_known_error": false, "orbital_moments_μB": {"spins along a": {"Cr": -0.018}, "spins along c": {"Cr": -0.019}}}, "structure": {"cell": {"a": 7.368, "b": 7.526, "c": 10.385}, "sites": [["Ag", "4e", 0, 0.25, 0.6387], ["Cr", "4c", 0.25, 0.25, 0.25], ["Zr", "4a", 0, 0, 0], ["S", "8h", 0, 0.0365, 0.2457], ["S", "8i", 0.2371, 0.25, 0.0137]], "relaxed_in": "r²SCAN", "starting_structure": "a calculated one from the Materials Project"}, "ground_state": {"method": "r²SCAN", "program": "dft", "energy_above_hull_meV_per_atom": 6, "magnetic_order": "antiferromagnetic"}, "notes_on_the_results": {"notes": ["In the calculated order, spins are parallel out to 3.68 Å, and opposed in all of the Cr–Cr pairs at 6.41 Å and in none at 7.37 Å. The real crystal's pattern can be another.", "Spin–orbit coupling is added to the collinear state by second variation. In r²SCAN the spin moments within atomic spheres are Cr ±2.77, S1 ±0.04 μB. Without spin–orbit coupling, and on a rough k-mesh, the gap is about 0.9 eV.", "The easiest direction comes out as a. Spins along c cost 0.0212 meV per magnetic atom more, and along b, the hardest, 0.0245. The barrier between the first two is K = 0.0236 MJ/m³, to within about 0.0001 from the k-points and their smearing. K is less than semilocal functionals usually miss by in an insulator, so which direction is easier isn't settled.", "In meV per magnetic atom, the energy along c less that along a is made of −0.0173 from spin–orbit coupling in second variation and +0.0385 from the dipolar fields between the atoms (without a sample's shape). Half the change in each element's spin–orbit energy is Ag +0.0081, Cr −0.0222, Zr +0.0042, S −0.0072. That splits what two elements cause together equally between them, and would add up to the first part if second order were exact.", "Orbital moments are means over a site's atoms, projected on orthogonalised (Löwdin) atomic orbitals, in second variation, and positive where parallel to the atom's spin.", "The dipolar part is summed over the spin density of the run without spin–orbit coupling. It leaves out each atom's field on itself, taking an atom to be all the points that lie nearest to it. With touching spheres as the atoms, it would be +0.0376 meV per magnetic atom, in place of +0.0385.", "In its projected form, r²SCAN sees the spin density only along the direction that is being tested, so a tilt of the spins away from that direction has no exchange field. Symmetry lets the spins cant when they lie along some of these directions. The projected form leaves out the energy of that canting, which can exceed the whole anisotropy, and reverse its sign. Second variation in the multicollinear form, which includes canting but can also give an ion a false anisotropy, above all one of spin ½, would make the whole energy along c less that along a +0.0206 meV per magnetic atom, in place of +0.0212.", "The finest k-mesh has 288 points, with a smearing of 0.05 eV. The directions are compared by their free energies at that smearing. The PAW data and the cutoff, of 528 eV, are the defaults of the DFT code.", "The remaining notes are on the crystal's structure and ground state.", "The crystal's relaxation began in space group Ima2 with 14 atoms in the primitive cell, and ended within 0.03 Å of the higher symmetry of space group Imma.", "Learned potentials relaxed some other structures of this formula and put them higher, and DFT didn't calculate them, so one may still be lower.", "Without a U, the gap in r²SCAN of a compound with moments on an open d shell can be several times too narrow."]}, "run_times": {"this_property": ["r²SCAN single point (28 atoms, 36 k-points, spin-polarised): 46 s on 8 vCPUs (Intel Xeon).", "NumPy and SciPy, dipolar sum over the spin density: 26 s on 8 vCPUs (Intel Xeon).", "r²SCAN single point with force-theorem magnetic anisotropy, continued from the converged state, 2 runs (28 atoms, 36 k-points, 288-point k-mesh for the non-self-consistent bands, spin-polarised): 5.8 to 7.0 min each on 8 vCPUs (Intel Xeon).", "Together these used 1.9 vCPU-hours."]}}